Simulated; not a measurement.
{"formula": "La12Ni6Ag", "space_group": "Im-3", "property": "plasma frequency and Fermi velocity", "method": {"name": "r²SCAN", "program": "The DFT code and BoltzTraP2 26.3.1", "known_error": "In our tests on 28 metals, its plasma frequencies missed the measured ones by 13% in the median and were mostly too high, most of all in the magnets Fe and FeSn, at 1.7 and 2.6 times the measured."}, "notes": ["BoltzTraP2 interpolated the bands from 1269 irreducible k-points. The sums over the Fermi surface are at 300 K, without spin–orbit coupling. The plasma frequency is Drude's, unscreened. All electrons are taken to have one mean free path λ, which isn't calculated. Correlations that make electrons heavier are left out."], "structure": {"cell": {"a": 10.149}, "sites": [["La", "24g", 0, 0.1834, 0.3092], ["Ni", "12e", 0.127, 0, 0.5], ["Ag", "2a", 0, 0, 0]], "relaxed_in": "r²SCAN", "starting_structure": "a calculated one from the Alexandria database"}, "values": {"plasma_frequency_eV": 2.11, "rms_fermi_velocity_1e5_m_per_s": 2.22, "resistivity_times_mean_free_path_1e-16_ohm_m2": 26.9}, "ground_state": {"method": "r²SCAN", "program": "dft", "energy_above_hull_meV_per_atom": 0, "magnetic_order": "none"}, "notes_on_the_results": {"notes": ["On their own k-mesh, these sums have 0.95 states per eV and atom at the Fermi level."]}, "run_times": {"this_property": ["r²SCAN single point with band energies, 12 runs (19 atoms, 5×5×5 k-mesh): from 23 s (bands at 18 k-points) to 4.6 min (bands at 634 k-points) on 16 vCPUs (Intel Xeon), summing to 23 min.", "BoltzTraP2, band interpolation and Boltzmann transport, 6 runs (19 atoms): from 3 s (15 bands, 18 irreducible k-points) to 24 s (15 bands, 1,269 irreducible k-points) on 4 vCPUs (AMD EPYC), summing to 46 s.", "Together these used 6.3 vCPU-hours."]}}